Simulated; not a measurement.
{"formula": "WFe4Ir", "space_group": "F-43m", "property": "orbital make-up of the electronic states", "method": {"name": "r²SCAN, with Löwdin's projections of the states", "program": "our DFT code", "known_error": "In our tests on 61 crystals, our DFT code and VASP agreed within 0.05 eV on a centre and 1 point on a share nine times in ten, but another choice of orbitals often changes a share by 10 to 60% of itself, and typically moves a centre by 0.1 eV, or by 0.3 for an early metal's d and 0.7 for a metal's p."}, "notes": ["Our DFT code projects the states on free atoms' orbitals, made orthogonal by Löwdin's method, and our own script averages over energy, so counts and shares are approximate.", "A shell's centre is the mean energy of the middle 80% of its filled states, over all its element's atoms, and its marks are the means around their 10% and 90% points. Its count includes its share of the bonds, so a formally empty shell has one too.", "Energies are from the Fermi level, and states are counted down to −12 eV, or −17 for W 5d. A shell may have gaps between its marks, so its centre is a mean and needn't be a level. Weight in a distant band can pull a mark far out, and the centre too.", "Densities of states are of both spins, and are converged to about 5%, except beside narrow peaks and in dips. Those at the Fermi level are averaged over about 0.1 eV, so beside a steep edge they take in its tail.", "The rest of the states lies in shells that aren't named, such as most elements' outer s, or in no orbital, as between the atoms. Most metals' empty p shells aren't projected on, so their neighbours' counts and shares take in part of that weight.", "These states are calculated without spin–orbit coupling, which would split Ir 5d and W 5d.", "The remaining notes are on the crystal's structure and ground state.", "r²SCAN puts the magnetic metals Cr, Fe and Co too low in energy beside many of their compounds, so one that has been made can seem unstable, most of all where that element is among its competing phases.", "The magnetic orders were compared without spin–orbit coupling, which is strong on W, and can change which is lowest.", "r²SCAN can give a metal moments that are too large, or that the real one lacks, and can choose the wrong order."], "structure": {"cell": {"a": 6.686}, "sites": [["W", "4a", 0, 0, 0], ["Fe", "16e", 0.6256, 0.6256, 0.6256], ["Ir", "4c", 0.25, 0.25, 0.25]], "relaxed_in": "r²SCAN", "starting_structure": "a calculated one from the Alexandria database"}, "values": {"filled_shells": {"W 5d": {"electrons_per_atom": 5.0, "centre_eV": -3.08, "lower_mark_eV": -5.6, "upper_mark_eV": -0.7}, "Fe 3d": {"electrons_per_atom": 6.8, "centre_eV": -2.7, "lower_mark_eV": -5.0, "upper_mark_eV": -0.7}, "Ir 5d": {"electrons_per_atom": 8.0, "centre_eV": -3.3, "lower_mark_eV": -5.4, "upper_mark_eV": -0.8}}, "states_at_the_fermi_level_per_eV_per_atom": 0.64, "mean_states_per_eV_per_atom_in_ranges_from_the_fermi_level": {"−1.5 to 0 eV": 1.08, "−0.3 to 0 eV": 0.89, "0 to 0.3 eV": 0.77, "0 to 1.5 eV": 0.71}, "shares_at_the_fermi_level_percent": {"Fe 3d": 55, "W 5d": 20, "Ir 5d": 16, "the rest": 9}, "states_at_the_fermi_level_per_eV_per_atom_of_its_element": {"W 5d": 0.77, "Fe 3d": 0.53, "Ir 5d": 0.62}}, "ground_state": {"method": "r²SCAN", "program": "our DFT code", "energy_above_hull_meV_per_atom": 149, "magnetic_order": "ferrimagnetic"}, "notes_on_the_results": {"notes": ["Within 1.5 eV of the Fermi level the density of states, per eV and atom and averaged over about 0.1 eV, is highest (1.98) at the lower end of that range. Within 1.5 eV of the Fermi level it is lowest (0.50) at +0.85 eV."]}, "run_times": {"this_property": ["Our DFT code, r²SCAN single point with density of states (6 atoms, 9×9×9 k-mesh, 17×17×17 k-mesh for the density of states, spin-polarised): 84 s on 4 vCPUs (AMD EPYC)."]}}